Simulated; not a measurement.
{"material": "A free film of non-polar orthorhombic (Pbcn) Hf0.5Zr0.5O2 with (010) faces, 2 layers of cations thick, at its crystal's own lattice, bare", "series": [], "method": "Plane-wave PAW DFT in VASP 6.6.1, with static nuclei and a 600 eV cutoff, on a neutral periodic film of Zr2Hf2O8 with 14 Å of vacuum and a dipole correction. It was cut from the crystal's r²SCAN+rVV10 structure (indexed on a cell of 4.949, 5.694 and 5.209 Å at 90.0°, 90.0° and 90.0°), with a face of 4.949 × 5.209 Å at 90.0°. Hf and Zr fill alternate planes, which cross the film. Energies are on a 2×2 k-mesh that is shifted off Γ. Levels are on a 2×2 one with Γ, which can miss a band's edge, and so are HSE06's energies, as differences from r²SCAN+rVV10's. One-shot HSE06 is HSE06's energy and levels on r²SCAN+rVV10's orbitals, without self-consistency. There is no vibrational energy, substrate or electrode. The learned potential PET-MAD, with an electrostatic term of ours, relaxed 692 arrangements of a face on 2 cuts of the crystal, with the inside held, and then 24 whole films. With its steps, r²SCAN+rVV10 relaxed 3 structures, and this is the lowest that keeps the phase. The others ended -3.79 and -3.83 eV from it. One that only DFT keeps may have little or no barrier against leaving its phase. No larger cell was searched, and no other phase unless the film fell into it. Every atom was free, with no symmetry. The other functionals' values are single points on that structure and on its crystal's. By our own marks, a film keeps its phase if at most a twentieth of its middle layers' bonds break, as few are new, and as vectors they lie within 0.35 Å of the crystal's on average. A bond that moves by over 1.2 Å counts as broken.", "known_errors": ["r²SCAN+rVV10's bare surface energies, as means over Wulff shapes, against 17 measured on oxides, nearly all by calorimetry on powders: 28% off on average (our mark is 25%), and 7 are too large in size; the changes between them are 79% off (mark 50%), and 37 of 49 go the right way. This missed our marks. The measurements disagree too: monoclinic ZrO2 has 3.45 J/m² by its heat of solution (Radha et al., 2009), and 1.93 by that of adsorbing water (Drazin and Castro, 2015).", "r²SCAN+rVV10's shifts of the outer atoms, against 18 from diffraction on TiO2, Al2O3, MgO and ZnO: 64% off on average (our mark is 40%), and 12 are too large in size; 16 of 18 have the right sign. This missed our marks.", "The crystals' ionisation energies in HSE06, one-shot or self-consistent, against 9 from photoemission on oxides and GaN: 7% off on average (our mark is 10%), and 3 are too large in size; the changes between them are 71% off (mark 50%), and 24 of 27 go the right way. This missed our marks.", "A search with twice the effort, from another seed, found a lower form, by over 0.02 J/m², in 0 of 40 bare films that keep their phase. The largest gain was 0.00 J/m², or 0% of their mean surface energy.", "The records give the forms so found, but a film with no such start may have missed as much.", "In PBEsol, Quantum ESPRESSO's energies for each area differ from VASP's by 1.1% on average, in 82 of our bare films.", "On average over the 306 of our bare Hf0.5Zr0.5O2 films that had both, one-shot HSE06 differs from self-consistent HSE06 by 0.2% in the energy for each area, +0.05 eV (+0.6%) in the ionisation energy and +0.13 eV (+2.4%) in the gap."], "doubts": ["Some of these results are doubtful; see the notes after them."], "thickness_at_the_crystal's_density_nm": 0.57, "r²SCAN+rVV10_phase": "Of the 12 bonds that its middle has as cut, it has broken 0, and it has made 0 new. As vectors they lie 0.33 Å from the crystal's. The coordination there is 4.9. So it keeps its phase. It is only metastable, as another film that was found lies 3.83 eV a cell (957 meV per cation) lower in r²SCAN+rVV10, at the same lattice. Of the 12 bonds that that one's middle has as cut, it has broken 2, and it has made 2 new. As vectors they lie 0.59 Å from the crystal's. The coordination there is 4.6. So it has left its phase, as it was cut.", "energies": {"about": "The film's energy over that of its crystal, for the area of its two faces, so it's their mean.", "excess_energy_J_per_m2": {"r²SCAN+rVV10": 2.726, "r²SCAN": 2.518, "PBEsol": 2.316, "LDA": 2.529, "one-shot HSE06": 2.368, "HSE06": 2.363, "spread_as_percent_of_the_main_value": 15}, "the_compound's_usual_phase": "monoclinic (P2₁/c)", "the_film's_energy_over_that_phase's_crystal_meV_per_cation": {"r²SCAN+rVV10": 2325.1, "r²SCAN": 2132.9, "PBEsol": 2009.8, "LDA": 2228.8, "one-shot HSE06": 1987.5, "HSE06": 1985.2}, "its_own_crystal's_part_of_that_meV_per_cation": {"r²SCAN+rVV10": 131.9, "r²SCAN": 107.4, "PBEsol": 146.2, "LDA": 194.4, "one-shot HSE06": 82.2, "HSE06": 84.1}}, "r²SCAN+rVV10_stress": {"about": "The film's stress beyond its crystal's, as the mean of its two faces. It's positive where a face would shrink, and x is along the cell's first axis.", "excess_stress_N_per_m": {"xx": -0.19, "yy": -5.94, "xy": 0.03}}, "levels_eV": {"the_top's_vacuum_over_the_bottom's": {"r²SCAN+rVV10": 0.28, "r²SCAN": 0.28, "PBEsol": 0.25, "LDA": 0.29, "HSE06": 0.32}, "about_the_edges": "Against the vacuum beside each face. The film's own edges are its last filled and first empty levels, wherever in the film they lie. The crystal's edges are those of the bulk, placed by the mean potential at the middle layers' cations, so they leave out surface states and confinement.", "the_film's_own_edges": {"r²SCAN+rVV10": {"top": {"ionisation_energy": 5.35, "electron_affinity": 1.66}, "bottom": {"ionisation_energy": 5.07, "electron_affinity": 1.38}, "gap": 3.69}, "one-shot HSE06": {"top": {"ionisation_energy": 6.13, "electron_affinity": 1.49}, "bottom": {"ionisation_energy": 5.85, "electron_affinity": 1.21}, "gap": 4.64}, "HSE06": {"top": {"ionisation_energy": 6.07, "electron_affinity": 1.62}, "bottom": {"ionisation_energy": 5.75, "electron_affinity": 1.3}, "gap": 4.45}}, "the_crystal's_edges": {"r²SCAN+rVV10": {"top": {"ionisation_energy": 5.72, "electron_affinity": 0.53}, "bottom": {"ionisation_energy": 5.44, "electron_affinity": 0.24}, "gap": 5.19}, "one-shot HSE06": {"top": {"ionisation_energy": 6.49, "electron_affinity": 0.07}, "bottom": {"ionisation_energy": 6.21, "electron_affinity": -0.21}, "gap": 6.42}, "HSE06": {"top": {"ionisation_energy": 6.44, "electron_affinity": 0.13}, "bottom": {"ionisation_energy": 6.12, "electron_affinity": -0.19}, "gap": 6.31}}}, "r²SCAN+rVV10_structure": {"about": "Coordinations are Hoppe's effective ones, with their weighted bond lengths. An anion's charge is Bader's, with its hydrogens'. A face's anions are those down to 1.2 Å under its outer layer of cations.", "space_group_within_0.05_A": "P2", "its_cut_leaves_two_like_faces": true, "the_crystal": {"coordination": 5.8, "bond_A": 2.089, "bader_charge_e": 2.68, "anions": ["8 O on 3 cations at 2.10 Å, -1.34 e"]}, "layers_of_cations_from_the_top": {"coordination": [4.9, 4.9], "bond_A": [2.033, 2.03], "bader_charge_e": [2.53, 2.54]}, "each_face's_anions_and_any_foreign_ones_inside": {"top": ["2 O on 2 cations at 1.99 Å, -1.25 e", "2 O on 3 cations at 2.07 Å, -1.28 e"], "bottom": ["2 O on 2 cations at 1.99 Å, -1.26 e", "2 O on 3 cations at 2.08 Å, -1.29 e"]}, "cell_A": [[4.949, 0.0, 0.0], [0.0, 5.209, 0.0], [0.0, 0.0, 18.4]], "fractional_positions": {"O": "0.7997 0.4254 0.6191; 0.1991 0.0703 0.6190; 0.7658 0.9074 0.5414; 0.2327 0.5880 0.5412; 0.7290 0.4121 0.4577; 0.2689 0.0834 0.4576; 0.7033 0.9254 0.3813; 0.2968 0.5716 0.3809", "Hf": "0.9997 0.7477 0.6138; 0.4996 0.7479 0.4615", "Zr": "0.9990 0.2478 0.5377; 0.4988 0.2478 0.3834"}}, "notes_on_the_results": {"doubts": ["Any faces with which it leaves its phase are passed over, so its faces needn't be those that it has at other thicknesses.", "Like films are cut between two layers of cations, but on that cut this one leaves its phase. It keeps it only when cut through a rumpled layer, as here, which costs over 1 J/m² more. So its energy and stress don't stand for this face, and each of its layers joins halves of two.", "No barrier towards the lower film was calculated, so this one may only rest on a shoulder on the way there."]}, "run_times": ["a crystal's r²SCAN+rVV10 relaxation in VASP, with steps from PET-MAD, 5 runs (12 to 24 atoms): 246 to 776 s each on 16 vCPUs (AMD EPYC, Intel Xeon).", "a search of the faces with the learned potential PET-MAD, 2 runs (12 atoms): 133 to 297 s each on 16 vCPUs (AMD EPYC).", "a film's r²SCAN+rVV10 relaxation in VASP, with steps from PET-MAD, 4 runs (12 atoms): 262 to 976 s each on 8 vCPUs (AMD EPYC).", "a film's single points in VASP, in r²SCAN+rVV10, r²SCAN, PBEsol and the LDA, with Bader's charges by critic2 (12 atoms): 257 s on 8 vCPUs (AMD EPYC).", "a film's one-shot HSE06 single point in VASP, after one in r²SCAN+rVV10 (12 atoms): 100 s on 16 vCPUs (Intel Xeon).", "a film's HSE06 single point in VASP, after one in r²SCAN+rVV10 (12 atoms): 325 s on 16 vCPUs (AMD EPYC).", "a crystal's single points in VASP, in r²SCAN+rVV10, r²SCAN, PBEsol and the LDA, with Bader's charges by critic2 (12 atoms): 136 s on 8 vCPUs (Intel Xeon).", "a crystal's one-shot HSE06 single point in VASP, after one in r²SCAN+rVV10, 3 runs (12 atoms): 123 to 210 s each on 8 vCPUs (AMD EPYC).", "a crystal's HSE06 single point in VASP, after one in r²SCAN+rVV10 (12 atoms): 802 s on 16 vCPUs (AMD EPYC).", "a crystal's single points in VASP, in r²SCAN+rVV10, r²SCAN, PBEsol and the LDA, with Bader's charges by critic2, 2 runs (12 atoms): 199 to 322 s each on 16 vCPUs (AMD EPYC, Intel Xeon).", "a crystal's HSE06 single point in VASP, after one in r²SCAN+rVV10, 2 runs (12 atoms): 631 to 929 s each on 32 vCPUs (AMD EPYC, Intel Xeon)."]}